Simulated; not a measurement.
{"formula": "RbFeMo2O8", "space_group": "P-3m1", "property": "the optical frequencies, with the atoms that move in each", "method": {"name": "lattice dynamics at Γ, starting from the crystal as relaxed in PBE", "program": "our DFT code", "run_in": "PBE", "as_run": ["Our DFT code calculated the vibrations at Γ by perturbation theory in PBE, for the relaxed crystal, in its magnetic order and averaged over that order's domains."], "in_general": "The harmonic frequencies at the zone centre of the primitive cell are calculated in the ground state's own method and magnetic order, for a metal or an insulator. They leave out the longitudinal shift, anharmonicity and the rest of the zone, so they can't show that a crystal is stable. Against 15 or more crystals' measurements, r²SCAN's and HSE06's highest frequency was typically 2 or 3% off, more if soft. Our DFT code gives the force constants, or VASP the forces on displaced atoms, from which our own scripts take them. The scripts impose the crystal's symmetry and the acoustic sum rule, and find the modes."}, "notes": ["Our DFT code calculated the vibrations at Γ by perturbation theory in PBE, for the relaxed crystal, in its magnetic order and averaged over that order's domains."], "values": {"lowest_optical_vibration_at_Γ_in_cm⁻¹": 28, "highest_vibration_at_Γ_without_the_longitudinal_shift_in_cm⁻¹": 929}, "structure": {"cell": {"a": 5.754, "c": 7.791}, "sites": [["Rb", "1a", 0, 0, 0], ["Fe", "1b", 0, 0, 0.5], ["Mo", "2d", "1/3", "2/3", 0.2767], ["O", "2d", "1/3", "2/3", 0.0541], ["O", "6i", 0.1623, 0.8377, 0.3474]], "relaxed_in": "PBE", "starting_structure": "a calculated one from the Materials Project"}, "notes_on_the_results": {"notes": ["Optical vibrations at Γ in cm⁻¹, each with the element that has the largest share of its kinetic energy: 28 (100% O), 36 (×2, 77% O), 48 (×2, 80% Rb), 77 (81% Rb), 127 (100% O), 127 (×2, 66% O), 130 (×2, 95% O), 146 (75% Mo), 193 (×2, 78% Fe), 241 (59% Fe), 282 (×2, 97% O), 323 (×2, 94% O), 328 (×2, 86% O), 341 (66% O), 344 (94% O), 348 (×2, 77% O), 715 (×2, 77% O), 746 (×2, 78% O), 845 (84% O), 915 (84% O), 926 (96% O), 929 (97% O). In a polar crystal these are the transverse frequencies.", "Each element's frequency in cm⁻¹, if one of its atoms moved in every primitive cell, all in step, with the other atoms held, as a root mean square over sites and directions: Rb 57, Fe 220, Mo 393 and O 484. The root mean square of all the frequencies at Γ, with the three acoustic ones as zero, is 432 cm⁻¹."]}, "run_times": {"this_calculation": ["Our DFT code, PBE DFPT Γ-point phonons with their ground state, 2 runs (24 atoms, spin-polarised): 30 min (48 k-points) and 4.9 h (225 k-points) on 16 vCPUs."]}}